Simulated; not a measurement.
{"film": "amorphous In–Zn oxide (In:Zn = 1:3)", "defect": "one added H", "series": "Added H atoms in amorphous In–Zn oxide (In:Zn = 1:3), from site to site", "method": "Plane-wave PAW DFT in our DFT code, at the one k-point (¼, ¼, ¼) and at the film's own fixed lattice. r²SCAN found the structures, with the middle of a smooth cutoff at 330 eV in the searches and then at 540 eV. HSE06, DD-PBE0 and HISS are single points at those structures, at 510 eV. DD-PBE0 has 1/ε∞ = 0.252 of exact exchange, by the film's calculated ε∞, and HISS is a double range-separated hybrid. An even number of electrons was relaxed without spin, and then tested for a lower magnetic state in r²SCAN, but in the hybrids only at saddles with a narrow gap. \"HSE06, relaxed\" is no single point, but has each structure converged again in HSE06. At each charge DFT relaxed starting structures about the site, and for a full shell that stayed there a learned potential proposed more. The lowest form at the site was taken, which needn't be the lowest in the cell. Where hops were searched, it then settled, step by step, into any lower minimum that it reaches with its electrons kept, either over less than 0.2 eV or, if that minimum is no hop away, by a way no higher than its lowest hop. Values are for the settled form unless they say otherwise. H was searched throughout one sphere, of radius 3.5 Å about an O, so its forms lie at different places. At +1 it's a hydroxyl. At −1 it was searched as H⁻ on metal, and separately as a hydroxyl beside two electrons that metals trap within 4.2 Å of the H, and a level takes the lower of those in each method unless it says otherwise. That second search mostly began by drawing two metals together as the O between them made way. It had no learned potential, hops or settling, so how fast its form arises is unknown, and charge 0 wasn't started from it. A hop moves an O or H by over 1.5 Å to another site, or changes what an H is bonded to. It keeps any trapped electrons at every minimum and saddle on its way, and in r²SCAN has a barrier back of at least 0.15 eV. Its barrier is r²SCAN's highest saddle over the start, with no zero-point energy or correction for images. Where it has several, those within 0.1 eV of that one were tested too, and some lower ones, as where its prefactor is large. Its rate adds the waiting time over any of them that lengthens the wait by a quarter or more in some method. An untested one may still be the slowest. A rate is along that one way, and counts no time in any minimum but the start. A hop's end may fall further. A single hop may be undone, so these aren't the activation energies of diffusion. Climbing-image nudged elastic bands (NEBs) ran towards the likeliest neighbouring minima. A saddle was sought at each hump, and any that converged was relaxed down both sides, until saddles, or NEBs with no hump, joined the two ends, or a few rounds had run. The lowest hops found are given, with each sort of end in turn. Rates are from harmonic transition-state theory with quantum modes and no thermal expansion, times Skodje and Truhlar's tunnelling factor for a parabolic barrier. A prefactor is one saddle's rate divided by exp(−barrier/kT), so it includes the zero-point energy, which the barrier leaves out. Every method's rate has r²SCAN's prefactor, in which any other mode within 15 cm⁻¹ of zero counts as 15. The modes are the whole cell's, at the lower cutoff. Structures and charges are r²SCAN's. In, Ga and Zn count as bonded to O within 2.65, 2.35 and 2.5 Å, and to H within 2.45, 2.2 and 2.25. A bond to O is broken or made if it passes that by 0.15 Å on both sides. Coordinates are in Å from the O, the vacant site, the H or the middle of two H.", "film's_making": "The film is modelled by 7 cubic, periodic and stoichiometric cells of 153 atoms, with no surface and no hydrogen of their own. A learned potential cooled each from a melt, at 30 K/ps from 1,900 to 700 K, at no pressure. Most compositions were cooled more slowly, but those like this one then tend to crystallise. 3 more of this film's cells were dropped for beginning to crystallise. r²SCAN relaxed the cells to zero pressure, though a cube keeps a shear stress of about 1 GPa, and aged them: it put a vacancy (neutral, and +2) or a proton at each O, or a hydride beside each metal atom, relaxed, undid that and relaxed again, and kept any form that was over 0.04 eV lower with no O–O or metal–metal bond. A wider search can still find lower ones. A sputtered or ALD film isn't made so, and its structure may differ.", "known_errors": "At 34 sites r²SCAN's search was repeated with twice the effort and another seed. Of their 50 lowest barriers, 37 stayed within 0.05 eV. The rest moved by a median of 24%, and three several-fold, mostly as the defect began in another form. At the full cutoff and with opposite finite differences, 12 hops' r²SCAN prefactors moved by 0.08 of a decade (root mean square; 20%), but the harmonic approximation itself wasn't tested. Converged again in cells eight times as large, in r²SCAN at the lower cutoff, 61 barriers moved by 0.10 eV (root mean square; 12% of their mean), and most where the defect rearranges the film widely. Nine more had saddles whose filled level lay over r²SCAN's conduction edge or within 0.3 eV of it, and at least four of those ionised. Even with their electrons kept at the defect, the nine fell by 25% on average (17% in HSE06 at those structures), and two by over 75%. At the same structures, 31 r²SCAN barriers differed in VASP by 0.05 eV (root mean square; 6%). Against the RPA at the same structures, 36 barriers of defects with H were on average 12% lower in r²SCAN, and 7 to 8% in HSE06 and DD-PBE0, while HISS's scattered by 12%. For 24 of bare vacancies, the root mean square difference was 5% in HSE06 and DD-PBE0, 10% in r²SCAN and 14% in HISS. ", "lab_check": "We found no measurement of single hops in a film, or of H⁻'s, so only H⁺'s long-range diffusion was tested. For H⁺ in crystalline In₂O₃, HSE06's diffusivity at 450 °C was 6 times the measured one, within our bar of 30 times, but its activation energy was 44% (0.21 eV) too high, which misses our bar of 25%. In amorphous InGaZnO₄, HSE06's diffusivity (a geometric mean of eight cells) was off from four measured ones by a factor of 12 (from the logarithms' root mean square), within the bar of 30, being about 12 times too low at 100 °C and 19 times too high at 400. Its activation energy was 54% (0.44 eV) over the slope through those four, which misses the bar of 25%, and the other methods' were 46 to 68% over. The search was widened after the first comparison, in which HSE06 had a factor of 14 and 61%. The four are from one study, by way of a later paper's figure, of films rich in H whose ratio we took to be 1:1:1, and don't lie on one line: deuterium's slope up to 200 °C is 0.89 eV, and H's from 300 °C is 1.29. In crystalline ZnO, where we set no bar as measured slopes disagree, HSE06's diffusivity at 300 °C was about 85 times two measured ones, which traps may lower. Models of films' anneals and transistors' drift that were built on like calculations have missed their tests against measurements.", "cell": {"atoms": "In18 Zn54 O81", "side_Å": 12.39, "film's_density_g/cm³": 6.03}, "site": "cell 3, site 102, an O that was chosen at random, apart from its cell's others", "charges": [{"charge": "+1", "start": {"hydrogen_is": "a hydroxyl", "hydrogen": [{"nearest_O_Å": 1.006, "next_O_Å": 1.67, "between_those_O_Å": 2.65, "nearest_O's_metals": "Zn at 1.97 Å (4 O), Zn at 2.07 Å (4 O), Zn at 2.15 Å (4 O)", "Bader_charge_e": 0.62}]}, "search": "31 relaxations at neighbouring places, 84 NEBs and 102 saddles", "hops": [{"hop": "the proton moves to another O", "saddles_on_the_way": 2, "at_the_highest": "H turns on its O", "H_moves_Å": [3.36], "film's_change": {"furthest_move": "O by 0.76 Å", "move_over_0.5_Å": "1 O", "bonds_made": "1 In–O"}, "saddle": {"its_unstable_mode_moves_most": "H", "hydrogen": [{"nearest_O_Å": 0.963, "next_O_Å": 2.21, "between_those_O_Å": 2.89, "nearest_O's_metals": "In at 2.12 Å (5 O), In at 2.12 Å (5 O)", "Bader_charge_e": 0.56}], "atoms_within_3.5_Å_of_the_moving_H_xyz": "H 0.00 0.00 0.00; O -0.95 0.12 0.14; O 1.12 -1.90 0.09; Zn 2.18 -0.38 0.43; O 0.99 0.59 -2.07; In -1.83 -1.53 -0.86; Zn 1.21 -1.43 -1.77; In -1.31 1.95 1.14; O 2.42 1.51 0.65; O -0.61 -1.63 -2.56; O -0.31 3.07 -0.36; O 0.01 1.64 2.79; O 2.10 -0.72 2.45; Zn -0.15 2.39 -2.40; O -1.18 -1.42 2.95", "imaginary_wavenumber_cm⁻¹": 466}, "end": {"hydrogen_is": "a hydroxyl", "hydrogen": [{"nearest_O_Å": 0.998, "next_O_Å": 1.69, "between_those_O_Å": 2.63, "nearest_O's_metals": "Zn at 2.05 Å (4 O), In at 2.19 Å (5 O), In at 2.22 Å (5 O)", "Bader_charge_e": 0.61}]}, "end_over_the_start_eV": {"r²SCAN": 0.11, "HSE06": 0.12, "DD-PBE0": 0.12, "HISS": 0.15, "HSE06, relaxed": 0.11}, "barrier_eV": {"r²SCAN": 0.64, "HSE06": 0.67, "DD-PBE0": 0.67, "HISS": 0.65, "HSE06, relaxed": 0.68}, "barrier's_range_across_methods": {"eV": 0.04, "percent_of_their_mean": 6}, "zero-point_change_eV": 0.0, "rates": {"100 °C": {"prefactor_THz": 5.4, "log10_of_the_rate_per_second": {"r²SCAN": 4.1, "HSE06": 3.7, "DD-PBE0": 3.7, "HISS": 3.9, "HSE06, relaxed": 3.6}, "range_in_decades": 0.5, "H's_rate_over_D's": 1.3}, "250 °C": {"prefactor_THz": 6.2, "log10_of_the_rate_per_second": {"r²SCAN": 6.6, "HSE06": 6.4, "DD-PBE0": 6.3, "HISS": 6.5, "HSE06, relaxed": 6.3}, "range_in_decades": 0.4, "H's_rate_over_D's": 1.2}, "400 °C": {"prefactor_THz": 6.8, "log10_of_the_rate_per_second": {"r²SCAN": 8.0, "HSE06": 7.8, "DD-PBE0": 7.8, "HISS": 8.0, "HSE06, relaxed": 7.8}, "range_in_decades": 0.3, "H's_rate_over_D's": 1.2}}}, {"hop": "the proton moves to another O", "saddles_on_the_way": 4, "at_the_highest": "a rearrangement on the way", "H_moves_Å": [3.32], "film's_change": {"furthest_move": "Zn by 1.66 Å", "move_over_0.5_Å": "4 Zn and 1 O", "bonds_broken": "8 Zn–O", "bonds_made": "1 In–O and 5 Zn–O"}, "saddle": {"its_unstable_mode_moves_most": "Zn", "hydrogen": [{"nearest_O_Å": 0.979, "next_O_Å": 2.0, "between_those_O_Å": 2.91, "nearest_O's_metals": "Zn at 1.90 Å (4 O), Zn at 2.04 Å (4 O), Zn at 2.34 Å (4 O)", "Bader_charge_e": 0.58}], "atoms_within_3.5_Å_of_the_moving_H_xyz": "H 0.00 0.00 0.00; O 0.46 -0.01 0.86; O -1.57 -0.22 -1.21; Zn 2.23 -0.21 0.20; O 0.78 1.60 -1.51; In -2.08 1.18 0.31; Zn -0.44 -1.52 1.89; In -0.21 0.23 -2.77; O -2.30 -0.67 1.59; Zn 0.57 2.06 1.96; O -0.93 -3.03 0.76; O -1.30 2.45 1.71; Zn -0.42 -3.03 -1.26; O 3.00 -0.21 -1.60", "imaginary_wavenumber_cm⁻¹": 77}, "end": {"hydrogen_is": "a hydroxyl", "hydrogen": [{"nearest_O_Å": 0.99, "next_O_Å": 1.92, "between_those_O_Å": 2.89, "nearest_O's_metals": "Zn at 2.00 Å (4 O), In at 2.22 Å (5 O), In at 2.33 Å (6 O)", "Bader_charge_e": 0.6}]}, "end_over_the_start_eV": {"r²SCAN": 0.25, "HSE06": 0.29, "DD-PBE0": 0.29, "HISS": 0.37, "HSE06, relaxed": 0.29}, "barrier_eV": {"r²SCAN": 0.85, "HSE06": 0.88, "DD-PBE0": 0.88, "HISS": 0.97, "HSE06, relaxed": 0.89}, "barrier's_range_across_methods": {"eV": 0.11, "percent_of_their_mean": 13}, "zero-point_change_eV": -0.02, "rates": {"100 °C": {"prefactor_THz": 26.0, "log10_of_the_rate_per_second": {"r²SCAN": 1.9, "HSE06": 1.6, "DD-PBE0": 1.5, "HISS": 0.4, "HSE06, relaxed": 1.4}, "range_in_decades": 1.5, "H's_rate_over_D's": 0.9}, "250 °C": {"prefactor_THz": 29.0, "log10_of_the_rate_per_second": {"r²SCAN": 5.3, "HSE06": 5.0, "DD-PBE0": 5.0, "HISS": 4.2, "HSE06, relaxed": 4.9}, "range_in_decades": 1.1, "H's_rate_over_D's": 0.9}, "400 °C": {"prefactor_THz": 31.0, "log10_of_the_rate_per_second": {"r²SCAN": 7.1, "HSE06": 6.9, "DD-PBE0": 6.9, "HISS": 6.3, "HSE06, relaxed": 6.8}, "range_in_decades": 0.9, "H's_rate_over_D's": 0.9}}}, {"hop": "the proton moves to another O", "saddles_on_the_way": 2, "H_moves_Å": [2.15], "film's_change": {"furthest_move": "Zn by 1.64 Å", "move_over_0.5_Å": "3 Zn and 2 O", "bonds_broken": "5 Zn–O", "bonds_made": "1 In–O and 4 Zn–O"}, "saddle": {"its_unstable_mode_moves_most": "H", "hydrogen": [{"nearest_O_Å": 1.175, "next_O_Å": 1.3, "between_those_O_Å": 2.43, "nearest_O's_metals": "In at 2.15 Å (5 O), Zn at 2.21 Å (5 O), In at 2.22 Å (6 O)", "Bader_charge_e": 0.59}], "atoms_within_3.5_Å_of_the_moving_H_xyz": "H 0.00 0.00 0.00; O -0.87 0.03 -0.78; O 0.71 0.32 1.04; In -1.44 1.42 0.85; Zn 0.18 -1.20 2.19; In 0.43 0.49 -2.43; Zn 2.42 0.76 0.34; O 1.48 1.89 -1.20; O -1.78 -0.46 1.99; Zn 0.17 -2.79 -0.87; O -0.35 -2.78 1.13; O 0.73 -1.81 -2.43; In -2.31 -2.04 0.66; Zn -2.42 -0.90 -2.07; O -1.18 3.15 -0.84", "imaginary_wavenumber_cm⁻¹": 902}, "end": {"hydrogen_is": "a hydroxyl", "hydrogen": [{"nearest_O_Å": 0.971, "next_O_Å": 2.3, "between_those_O_Å": 2.85, "nearest_O's_metals": "Zn at 2.17 Å (5 O), In at 2.19 Å (5 O), In at 2.28 Å (6 O)", "Bader_charge_e": 0.55}]}, "end_over_the_start_eV": {"r²SCAN": 0.67, "HSE06": 0.7, "DD-PBE0": 0.71, "HISS": 0.79, "HSE06, relaxed": 0.71}, "barrier_eV": {"r²SCAN": 0.92, "HSE06": 0.95, "DD-PBE0": 0.96, "HISS": 1.09, "HSE06, relaxed": 0.96}, "barrier's_range_across_methods": {"eV": 0.17, "percent_of_their_mean": 17}, "zero-point_change_eV": -0.13, "other_saddles_that_slow_it": [{"over_r²SCAN's_highest_eV": {"r²SCAN": -0.07, "HSE06": -0.08, "DD-PBE0": -0.08, "HISS": -0.12}, "imaginary_wavenumber_cm⁻¹": 77, "zero-point_change_eV": -0.02, "prefactor_THz": {"100 °C": 26.0, "250 °C": 29.0, "400 °C": 31.0}}], "rates": {"100 °C": {"prefactor_THz": 1400.0, "log10_of_the_rate_per_second": {"r²SCAN": 1.8, "HSE06": 1.5, "DD-PBE0": 1.4, "HISS": 0.1, "HSE06, relaxed": 1.3}, "range_in_decades": 1.7, "H's_rate_over_D's": 1.3}, "250 °C": {"prefactor_THz": 480.0, "log10_of_the_rate_per_second": {"r²SCAN": 5.1, "HSE06": 4.9, "DD-PBE0": 4.8, "HISS": 3.9, "HSE06, relaxed": 4.8}, "range_in_decades": 1.3, "H's_rate_over_D's": 1.3}, "400 °C": {"prefactor_THz": 280.0, "log10_of_the_rate_per_second": {"r²SCAN": 7.0, "HSE06": 6.8, "DD-PBE0": 6.7, "HISS": 6.0, "HSE06, relaxed": 6.7}, "range_in_decades": 1.0, "H's_rate_over_D's": 1.2}}, "notes": ["Its rates, and H's over D's (in r²SCAN), count the other saddle given too, while the barrier and the prefactor beside them are those of r²SCAN's highest alone. A height over it is from single points at both saddles, as the search left them, with spin tested only at a narrow gap. Relaxed HSE06 takes HSE06's."]}], "notes": ["It also shifts to and from a neighbouring place, over less than 0.2 eV and with too low a barrier back to count as a hop."]}, {"charge": "−1", "start": {"hydrogen_is": "H on metal", "hydrogen": [{"nearest_O_Å": 2.648, "its_metals": "Zn at 1.71 Å (4 O), Zn at 1.76 Å (3 O)", "Bader_charge_e": -0.45}]}, "search": "22 relaxations at neighbouring places, 15 NEBs and 18 saddles", "ionising": "It can give electrons to the conduction band, as it becomes a hydroxyl. In r²SCAN the lowest such way found has its top 0.80 eV over the start. That is only an upper bound, and has no rate, since the band lies well over its true edge at this k-point.", "hops": [{"hop": "H moves among the metals", "saddles_on_the_way": 1, "H_moves_Å": [3.43], "film's_change": {"furthest_move": "O by 2.15 Å", "move_over_0.5_Å": "3 O and 1 Zn", "bonds_broken": "7 Zn–O", "bonds_made": "1 In–O and 4 Zn–O"}, "saddle": {"its_unstable_mode_moves_most": "H", "hydrogen": [{"nearest_O_Å": 2.276, "its_metals": "Zn at 1.58 Å (4 O)", "Bader_charge_e": -0.38}], "atoms_within_3.5_Å_of_the_moving_H_xyz": "H 0.00 0.00 0.00; Zn -0.86 1.30 -0.21; O -0.91 -1.87 0.94; Zn 1.00 -2.08 0.55; Zn -1.27 -0.28 2.02; O 1.11 1.98 0.97; O 2.33 -0.90 -0.12; Zn -1.41 -1.86 -1.00; O -2.37 -0.10 -0.99; O 1.46 1.12 -1.87; Zn 2.45 1.02 -0.11; Zn 1.41 -0.95 -2.06; O 0.33 -2.46 -1.50; O -2.06 1.47 1.44; Zn 1.14 1.28 2.73; O -0.94 3.11 -1.13", "imaginary_wavenumber_cm⁻¹": 172}, "end": {"hydrogen_is": "H on metal", "hydrogen": [{"nearest_O_Å": 2.329, "its_metals": "Zn at 1.65 Å (3 O), Zn at 1.80 Å (4 O), Zn at 2.13 Å (4 O)", "Bader_charge_e": -0.43}]}, "end_over_the_start_eV": {"r²SCAN": 0.2, "HSE06": 0.13, "DD-PBE0": 0.14, "HISS": 0.01, "HSE06, relaxed": 0.13}, "barrier_eV": {"r²SCAN": 0.59, "HSE06": 0.53, "DD-PBE0": 0.53, "HISS": 0.39, "HSE06, relaxed": 0.5}, "barrier's_range_across_methods": {"eV": 0.2, "percent_of_their_mean": 40}, "zero-point_change_eV": 0.05, "rates": {"100 °C": {"prefactor_THz": 8.3, "log10_of_the_rate_per_second": {"HSE06": 5.8, "DD-PBE0": 5.8, "HISS": 7.6, "HSE06, relaxed": 6.2}, "range_in_decades": 1.8, "H's_rate_over_D's": 1.1}, "250 °C": {"prefactor_THz": 12.0, "log10_of_the_rate_per_second": {"HSE06": 8.0, "DD-PBE0": 8.0, "HISS": 9.3, "HSE06, relaxed": 8.3}, "range_in_decades": 1.3, "H's_rate_over_D's": 1.1}, "400 °C": {"prefactor_THz": 14.0, "log10_of_the_rate_per_second": {"HSE06": 9.2, "DD-PBE0": 9.2, "HISS": 10.2, "HSE06, relaxed": 9.4}, "range_in_decades": 1.0, "H's_rate_over_D's": 1.1}}, "notes": ["At the saddle, in r²SCAN, the highest filled level lies over the conduction edge or within 0.3 eV of it, so in a larger cell the band may take its electrons."]}, {"hop": "H moves among the metals", "saddles_on_the_way": 1, "H_moves_Å": [3.86], "film's_change": {"furthest_move": "O by 2.09 Å", "move_over_0.5_Å": "3 O", "bonds_broken": "5 Zn–O", "bonds_made": "1 In–O and 4 Zn–O"}, "saddle": {"its_unstable_mode_moves_most": "H", "hydrogen": [{"nearest_O_Å": 2.311, "its_metals": "Zn at 1.63 Å (4 O), Zn at 1.68 Å (4 O)", "Bader_charge_e": -0.4}], "atoms_within_3.5_Å_of_the_moving_H_xyz": "H 0.00 0.00 0.00; Zn 0.96 0.21 1.31; Zn -0.97 -0.97 -0.97; O -1.08 -1.91 0.73; O 0.96 2.11 0.53; O 0.10 0.33 -2.40; Zn 0.34 1.97 -1.44; O 2.71 -0.25 -0.07; O -0.28 0.22 2.92; Zn -1.61 1.46 2.24; O -2.65 -0.32 -1.77; Zn 2.81 1.72 -0.16; In 2.45 -0.06 -2.36; O -3.04 1.28 0.94", "imaginary_wavenumber_cm⁻¹": 181}, "end": {"hydrogen_is": "H on metal", "hydrogen": [{"nearest_O_Å": 2.458, "its_metals": "Zn at 1.71 Å (4 O), In at 1.96 Å (6 O)", "Bader_charge_e": -0.47}]}, "end_over_the_start_eV": {"r²SCAN": 0.02, "HSE06": 0.02, "DD-PBE0": 0.02, "HISS": -0.04, "HSE06, relaxed": 0.01}, "barrier_eV": {"r²SCAN": 0.71, "HSE06": 0.71, "DD-PBE0": 0.72, "HISS": 0.52, "HSE06, relaxed": 0.7}, "barrier's_range_across_methods": {"eV": 0.19, "percent_of_their_mean": 29}, "zero-point_change_eV": 0.08, "rates": {"100 °C": {"prefactor_THz": 0.69, "log10_of_the_rate_per_second": {"HSE06": 2.2, "DD-PBE0": 2.1, "HISS": 4.7, "HSE06, relaxed": 2.3}, "range_in_decades": 2.6, "H's_rate_over_D's": 1.1}, "250 °C": {"prefactor_THz": 1.2, "log10_of_the_rate_per_second": {"HSE06": 5.2, "DD-PBE0": 5.1, "HISS": 7.0, "HSE06, relaxed": 5.3}, "range_in_decades": 1.9, "H's_rate_over_D's": 1.1}, "400 °C": {"prefactor_THz": 1.5, "log10_of_the_rate_per_second": {"HSE06": 6.8, "DD-PBE0": 6.8, "HISS": 8.2, "HSE06, relaxed": 6.9}, "range_in_decades": 1.4, "H's_rate_over_D's": 1.1}}, "notes": ["At the saddle, in r²SCAN, the highest filled level lies over the conduction edge or within 0.3 eV of it, so in a larger cell the band may take its electrons."]}]}], "note_on_the_runs": "A run of rough relaxations has up to four, with the time of all and the steps of the longest.", "run_times": ["rough r²SCAN relaxations of a search, in our DFT code, 15 runs (154 atoms): 57 to 546 s each on 8 vCPUs (AMD EPYC).", "rough r²SCAN bands, with their saddles and descents, in our DFT code, 99 runs (154 atoms): 142 to 1,942 s each on 8 vCPUs (AMD EPYC, Intel Xeon).", "r²SCAN saddle search and single point, in our DFT code, 6 runs (154 atoms): 183 to 598 s each on 8 vCPUs (AMD EPYC, Intel Xeon).", "single points in HSE06, DD-PBE0, HISS, with the search for lower states, in our DFT code, 4 runs (154 atoms): 37 to 92 s each on one H100.", "HSE06 saddle search and single point, in our DFT code, 3 runs (154 atoms): 27 to 37 s each on one H100.", "r²SCAN relaxation and single point, in our DFT code, 5 runs (154 atoms): 119 to 459 s each on 8 vCPUs (AMD EPYC, Intel Xeon).", "single points in HSE06, DD-PBE0, HISS, with the search for lower states, in our DFT code, 6 runs (154 atoms): 526 to 2,505 s each on 16 vCPUs (AMD EPYC, Intel Xeon).", "HSE06 relaxation and single point, in our DFT code, 2 runs (154 atoms): 308 to 326 s each on 16 vCPUs (AMD EPYC).", "the whole cell's rough r²SCAN force constants, by finite differences, in our DFT code, 7 runs (154 atoms): 9,497 to 38,514 s each on 4 vCPUs (AMD EPYC, Intel Xeon).", "HSE06 saddle search and single point, in our DFT code, 2 runs (154 atoms): 584 to 2,244 s each on 16 vCPUs (AMD EPYC, Intel Xeon).", "HSE06 relaxation and single point, in our DFT code, 3 runs (154 atoms): 20 to 26 s each on one H100.", "the whole cell's rough r²SCAN force constants, by finite differences, in our DFT code, 3 runs (154 atoms): 166 to 174 s each on one H100.", "single points in r²SCAN, HSE06, DD-PBE0, HISS, with the search for lower states, in our DFT code, 5 runs (154 atoms): 38 to 69 s each on one H100."]}